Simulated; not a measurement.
{"formula": "BN", "space_group": "P6_3/mmc", "property": "electric field gradients and quadrupole couplings", "method": {"name": "r²SCAN+rVV10", "program": "dft", "known_error": "In our tests on 74 crystals, 83 quadrupole couplings of various elements lay typically 10% from the measured ones, and within 25% four times in five, though small ones can be far off."}, "notes": ["The gradients are for atoms at rest. Vzz is the tensor's principal value of largest size. A coupling is the size of eQVzz/h, for the isotope's tabulated quadrupole moment Q (Stone, IAEA, INDC(NDS)-0833, 2021).", "The remaining notes are on the crystal's structure and ground state.", "The gap in r²SCAN+rVV10 is typically 20 to 30% too narrow, by our tests."], "values": {"sites": {"B": {"Vzz_1e21_V_per_m2": 2.95, "asymmetry": 0.0, "Vzz_axis": "along c", "isotope": "11B", "quadrupole_coupling_size_MHz": 2.9, "highest_NQR_line_MHz": 1.45}, "N": {"Vzz_1e21_V_per_m2": -0.3, "asymmetry": 0.0, "isotope": "14N", "quadrupole_coupling_size_MHz": 0.146, "highest_NQR_line_MHz": 0.11}}}, "structure": {"cell": {"a": 2.501, "c": 6.525}, "sites": [["B", "2c", "1/3", "2/3", 0.25], ["N", "2d", "1/3", "2/3", 0.75]], "relaxed_in": "r²SCAN+rVV10", "starting_structure": "a measured one from the Crystallography Open Database"}, "measured": ["The measured quadrupole coupling of its B atoms is 2.922 MHz, for ¹¹B, at room temperature, by nuclear quadrupole resonance, on a flake about 30 nm thick (Lovchinsky et al., Science, 2017)."], "ground_state": {"method": "r²SCAN+rVV10", "program": "dft", "energy_above_hull_meV_per_atom": 0, "magnetic_order": "none"}, "notes_on_the_results": {"notes": ["By Löwdin's projections, B's p orbital along the axis of Vzz holds 0.51 electrons, and the two across it 0.69 each on average. These counts move charge from anions to cations, so they compare only between sites with like neighbours, and to about 0.03 electron. So small an imbalance says little about the gradient."]}, "run_times": {"this_property": ["r²SCAN+rVV10 single point with electric field gradients (4 atoms, 1,350 k-points): 3 s on 4 vCPUs (AMD EPYC).", "r²SCAN+rVV10 single point (4 atoms, 1,350 k-points): 3 s on 4 vCPUs (AMD EPYC).", "Together these used 24 vCPU-seconds."]}}